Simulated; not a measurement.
{"formula": "K2CuVCl6", "space_group": "C2", "property": "refractive index and optical absorption", "method": {"name": "r²SCAN+U+rVV10 by independent particles, moved to HSE06's gap, without excitons, local fields, phonons or spin–orbit coupling", "program": "dft", "known_error": "We have no test on magnets, and in our tests on 54 other crystals with direct gaps over 1.2 eV, it missed the refractive index measured below the gap by 3% on average."}, "notes": ["HSE06 can hold up moments and open a false gap in a compound that is really a metal, as many with one d electron or a mixed valence are.", "The onsets share the error of HSE06's gap. In our tests on 44 magnetic insulators of 3d metals, HSE06 missed the measured gap, mostly an edge of absorption, by 0.7 eV on average, and was usually too wide.", "Coordinates of k are in the reciprocal axes of the conventional cell.", "The remaining notes are on the crystal's structure and ground state.", "r²SCAN binds monovalent Cu in halides too weakly against divalent Cu and the metal, by 0.3 to 0.5 eV for each Cu atom in our tests against measurement. So it makes the real CuCl, CuBr and CuI unstable, and halides with less Cu too stable.", "In our tests on five chlorides and bromides, the gap in r²SCAN with a U was up to 1.5 eV too narrow.", "r²SCAN+U+rVV10 can choose the wrong magnetic order, or give one to a crystal that really has none."], "caution": "Some of these results are doubtful; see the notes after them.", "structure": {"cell": {"a": 11.395, "b": 7.133, "c": 7.314, "beta": 128.49}, "sites": [["K", "4c", 0.2486, 0, 0.7585], ["Cu", "2a", 0, 0.0753, 0], ["V", "2b", 0, 0.4983, 0.5], ["Cl", "4c", 0.0366, 0.7263, 0.3097], ["Cl", "4c", 0.039, 0.2517, 0.3044], ["Cl", "4c", 0.2386, 0.9701, 0.1753]], "relaxed_in": "r²SCAN+U+rVV10 (U = 1 eV on V)", "starting_structure": "a calculated one from the Alexandria database"}, "values": {"refractive_index_at_long_wavelengths": 1.99, "electronic_permittivity": 3.98, "refractive_index_at_589_nm": 2.57, "refractive_index_at_589_nm_by_polarisation": {"at 3° from c": 2.07, "along b": 2.1, "nearly perpendicular to the bc plane": 3.52}, "birefringence_at_long_wavelengths": 0.348, "birefringence_at_589_nm": 1.446, "abbe_number": null, "onset_of_direct_absorption_at_1_per_μm_eV": 2.01, "onset_above_band_gap_eV": 0.03, "onset_of_direct_absorption_at_10_per_μm_eV": 2.02, "direct_absorption_at_589_nm_per_μm": 16, "efficiency_of_an_ideal_solar_cell_0.5_μm_thick_by_direct_absorption_percent": 21.5}, "ground_state": {"method": "r²SCAN+U+rVV10", "program": "dft", "energy_above_hull_meV_per_atom": 21, "magnetic_order": "ferromagnetic", "kind_of_order_is_decided_in_this_method": false}, "notes_on_the_results": {"notes": ["Every transition is moved up by 1.49 eV, which makes the least direct gap 2.01 eV, as in HSE06. The band gap in HSE06 is 1.97 eV, and without phonons nothing is absorbed between the two.", "The transition across r²SCAN+U+rVV10's least direct gap, at a point near k = (0.09, 0.11, −0.08), is weak: its Kane energy 2|p|²/m is 0.20 eV, as a mean over polarisations. No transition at that point up to 3.0 eV higher has a mean Kane energy of 1 eV. But absorption is strong just above that gap, so the transition across the least direct gap doesn't describe the edge.", "The polarisations' onsets lie close together: their spread, from where one reaches 1 per μm to where all do, is 0.08 eV.", "Up to 9 eV, the mean ε₂, smoothed by 0.1 eV, has peaks of 4.6 at 2.2 eV, 2.2 at 4.1 eV and 1.7 at 5.1 eV.", "Light of 589 nm lies above the direct gap, so the index there is the real part of a complex one, which we haven't tested and which can change fast with the wavelength. The mean index doesn't rise from 656 nm to 486, where it is 2.40 and 1.56, so it has no Abbe number.", "The mean indices, the absorption, its onsets and the efficiency are from n and k averaged over the three principal polarisations, whose permittivities are the eigenvalues of the complex tensor. The electronic permittivity is the mean of those eigenvalues in the static limit, and so needn't be the mean index squared. At 589 nm the three polarisations have indices of 2.08, 2.10 and 3.52, and coefficients 4πk/λ of 1.4, 2.6 and 43 per μm. Where the polarisations differ much, a real film or powder can be far from their mean, depending on its grains' size and orientation.", "Sunlight (AM1.5G) offers 15.2 mA/cm² above the band gap of 1.97 eV, of which a film 500 nm thick on a mirror, with no reflection at its front, absorbs 14.0. With only the radiative loss of a perfect absorber with that gap, a film's efficiency would be 21.5%. That is as uncertain as the absorption near the edge.", "The shift exceeds the gap that it corrects, so the strength of the absorption near the edge is uncertain. Where that absorption is strong, the index is uncertain too, even at long wavelengths. In a magnet one shift for all transitions is crude, and those within an ion's own shell, which colour many such crystals, are missing.", "The remaining notes are on the crystal's structure and ground state.", "The magnetic order is undecided, since the lowest states are too close to rank with confidence.", "The gap depends on the order: in r²SCAN+U+rVV10 and on the same k-points, another state, with opposed spins and no net moment, has a gap that is 0.08 eV wider."]}, "run_times": {"this_property": ["HSE06 single point with band energies (10 atoms, 3×3×3 k-mesh, bands at 8 k-points, spin-polarised): 73 s on 16 vCPUs (Intel Xeon).", "r²SCAN+U+rVV10 single point with independent-particle optics (10 atoms, 192 k-points, 48-point k-mesh for the optics, 96 bands, k·p interpolation between the k-points, spin-polarised): 60 s on 16 vCPUs (Intel Xeon).", "r²SCAN+U+rVV10 single point with independent-particle optics (10 atoms, 192 k-points, 1 k-point for the optics, 21 empty bands, spin-polarised): 65 s on 16 vCPUs (Intel Xeon).", "Together these used 53 vCPU-minutes."]}}